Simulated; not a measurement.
{"formula": "C17H18OS2", "space_group": "Iba2", "property": "effective masses", "method": {"name": "r²SCAN+rVV10 without spin–orbit coupling or phonons, as the bare bands' conductivity masses, averaged over each edge's carriers at 300 K", "program": "The DFT code and BoltzTraP2 26.3.1"}, "notes": ["A carrier's mass is the harmonic mean over directions.", "The distance to the next band is the least at one k-point, among the states within 0.1 eV of the edge.", "Coordinates of k are in the reciprocal axes of the conventional cell.", "The remaining notes are on the crystal's structure and ground state.", "In a crystal of molecules, the gap in r²SCAN+rVV10 was typically 35 to 45% narrower than by G₀W₀ in our tests."], "caution": "Some of these results are doubtful; see the notes after them.", "structure": {"cell": {"a": 8.242, "b": 18.806, "c": 9.752}, "sites": [["C", "4a", 0, 0, 0], ["C", "8c", 0.0258, 0.0676, 0.0803], ["C", "8c", 0.0727, 0.4029, 0.7712], ["C", "8c", 0.0817, 0.3317, 0.7331], ["C", "8c", 0.1154, 0.1248, 0.0028], ["C", "8c", 0.1478, 0.4262, 0.8907], ["C", "8c", 0.1686, 0.2838, 0.8132], ["C", "8c", 0.2329, 0.378, 0.9727], ["C", "8c", 0.2561, 0.1932, 0.4328], ["H", "8c", 0.0062, 0.4402, 0.7078], ["H", "8c", 0.0216, 0.3139, 0.6403], ["H", "8c", 0.0557, 0.1363, 0.9056], ["H", "8c", 0.0802, 0.0558, 0.1798], ["H", "8c", 0.122, 0.1732, 0.0638], ["H", "8c", 0.1419, 0.4816, 0.9204], ["H", "8c", 0.1778, 0.2285, 0.7824], ["H", "8c", 0.1887, 0.2303, 0.496], ["H", "8c", 0.2391, 0.1072, 0.9797], ["O", "4a", 0, 0, 0.375], ["S", "8c", 0.182, 0.0938, 0.6309]], "relaxed_in": "r²SCAN+rVV10", "starting_structure": "a measured one from the Crystallography Open Database"}, "values": {"electron_mass_mₑ": 2.7, "electron_masses_by_direction_mₑ": {"along a": 1.9, "along c": 2.0, "along b": 12}, "electron_density_of_states_mass_mₑ": 3.7, "effective_density_of_conduction_states_at_300_K_per_cm3": 1.8e+20, "conduction_bottom_at": "near k = (0.46, 0, 0)", "distance_to_the_next_conduction_band_eV": 0.11, "hole_mass_mₑ": 8.1, "hole_masses_by_direction_mₑ": {"along c": 3.4, "along a": 18, "along b": 38}, "hole_density_of_states_mass_mₑ": 7.9, "effective_density_of_valence_states_at_300_K_per_cm3": 5.5e+20, "valence_top_at": "near k = (0.46, 0, 0)", "distance_to_the_next_valence_band_eV": 0.03}, "ground_state": {"method": "r²SCAN+rVV10", "program": "dft", "energy_above_hull_meV_per_atom": 147, "magnetic_order": "none"}, "notes_on_the_results": {"on_the_method": {"known_error": "We have no test on crystals of molecules or on bands as narrow as its holes', whose masses depend strongly on the functional, and whose real carriers often hop as small polarons."}}, "run_times": {"this_property": ["r²SCAN+rVV10 single point with band energies, 6 runs (76 atoms, 16 k-points): from 11 s (bands at 18 k-points) to 3.8 min (bands at 320 k-points) on 16 vCPUs, summing to 11 min.", "BoltzTraP2, band interpolation and Boltzmann transport (76 atoms, 8 bands, 242 irreducible k-points): 4 s on 4 vCPUs (Intel Xeon).", "Together these used 2.9 vCPU-hours."]}}